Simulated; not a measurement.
{"formula": "Eu3Zn2Sb3O14", "space_group": "R-3m", "property": "Mössbauer parameters", "of": {"nucleus": "151Eu"}, "method": {"name": "r²SCAN", "program": "dft", "known_error": "In our tests its isomer shifts missed 26 measured ones by 1.3 mm/s on average, of a range of 14."}, "notes": ["The parameters are for atoms at rest. Velocities are for the γ ray of 21.54 keV. The coupling is eQVzz, for the ground level's tabulated quadrupole moment Q of +903 mb (Stone, IAEA, INDC(NDS)-0833, 2021).", "The isomer shift is against EuF₃, from the density at the nucleus by a straight line that is fitted to the measured shifts of 26 sites. It spreads the shifts of Eu(II) about half as widely again as they are measured. For Eu(III) it has held only in oxides and a fluoride. Beside Cl and Br, r²SCAN left that ion partly divalent, and its shift 4 mm/s too low. We haven't compared this nucleus's calculated couplings with measured ones.", "Spin–orbit coupling is left out, which can move the gradients at and beside Eu and Sb. In our tests it moved some heavy elements' by next to nothing, and Bi's in Bi₂Se₃ by over half.", "The gradients are those of the magnetic state, whose order, uneven filling of the orbitals or slight distortion can give a site a gradient or an asymmetry that the structure's symmetry forbids.", "The remaining notes are on the crystal's structure and ground state.", "r²SCAN puts Eu's filled 4f levels too high, which narrows the gap of a compound of divalent Eu or closes it, and its volume can be 5% too small. It also binds trivalent Eu too weakly, by about 0.6 eV for each Eu atom beyond its usual error, in our test against measurement.", "Beside the open 4f shell of trivalent Ce, Eu or Yb, the gap in r²SCAN usually opens at the 4f levels, and was 4 to 8 times too narrow in our tests on five oxides.", "r²SCAN can choose the wrong magnetic order, or give one to a crystal that really has none."], "caution": "The crystal's structure or ground state is in some doubt; see the notes after the results.", "structure": {"cell": {"a": 7.431, "c": 17.205}, "sites": [["Eu", "9d", 0.5, 0, 0.5], ["Zn", "3a", 0, 0, 0], ["Zn", "3b", 0, 0, 0.5], ["Sb", "9e", 0.5, 0, 0], ["O", "6c", 0, 0, 0.1111], ["O", "18h", 0.132, 0.868, 0.6878], ["O", "18h", 0.1469, 0.8531, 0.445]], "relaxed_in": "r²SCAN", "starting_structure": "a guess, made by putting other elements into another crystal's structure, and relaxing or resizing it with learned potentials"}, "values": {"sites": {"Eu": {"isomer_shift_mm_per_s": 0.7, "quadrupole_coupling_mm_per_s": null}}}, "ground_state": {"method": "r²SCAN", "program": "dft", "energy_above_hull_meV_per_atom": 0, "magnetic_order": "ferromagnetic", "kind_of_order_is_decided_in_this_method": false}, "notes_on_the_results": {"notes": ["At Eu the calculation gives a quadrupole coupling eQVzz of +9.51 mm/s, from Vzz = +7.56 at 87° to its shortest bond (to O) and η = 0.50, with Vzz in 10²¹ V/m².", "No quadrupole coupling is given as a value, since the f shell isn't half full, and this calculation can't be relied on for which of its orbitals are filled.", "No hyperfine field is given, since in our tests at Eu and Gd its contact part was 3 to 8 times the whole measured field.", "The remaining notes are on the crystal's structure and ground state.", "Its Eu has a moment of about 6 μB, which marks it as trivalent, or nearly so. The real trivalent ion has no moment in its ground state, since its orbital moment, which is left out here, cancels its spin. r²SCAN also puts its one empty majority-spin 4f level at or just above the Fermi level, which closes any real gap or makes it far too narrow.", "The magnetic order is undecided, since the lowest states are too close to rank with confidence.", "The gap depends on the order: in r²SCAN and on the same k-points, another state, with opposed spins and no net moment, has a gap that is 0.10 eV wider."]}, "run_times": {"this_property": ["r²SCAN single point with electric field gradients (22 atoms, 196 k-points, spin-polarised): 33 s on 16 vCPUs (Intel Xeon)."]}}